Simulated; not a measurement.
{"formula": "NbCo", "space_group": "Cmcm", "property": "magnetic ground state among collinear orders", "method": {"name": "r²SCAN", "program": "dft", "known_error": "On metals of V to Ni other than oxides and halides in our tests, it told rightly whether a magnet has a net moment or is an antiferromagnet in 82 of 96, made strong magnets' net moments 14% too large on average, and gave moments to 13 of 22 that have no magnetic order. Its competing phases and elements may have used any of our builds. Put on one zero, their energies agreed within 0.13 meV per atom in nine of ten, but about one magnetic run in fifty ended in another state."}, "notes": ["The moments are spins alone, and a site's is that within a sphere whose radius is about 0.4 of its atom's shortest bond.", "r²SCAN puts the magnetic metals Cr, Fe and Co too low in energy beside many of their compounds, so one that has been made can seem unstable, most of all where that element is among its competing phases.", "Plain r²SCAN's moments in the antiferromagnetic metals that we tested were about right where the measured ones are large, but 1 to 2 μB too high where those are about 2 μB or less. Plain r²SCAN also gives moments, small or large, to many metals that have no magnetic order."], "caution": "Some of these results are doubtful; see the notes after them.", "values": {"magnetic_order": "antiferromagnetic", "kind_of_order_is_decided_in_this_method": true, "net_moment_μB_per_formula_unit": 0.0, "site_moments_μB": {"Nb": [0.04, -0.04], "Co": [0.99, -0.99]}, "list_of_orders": [{"order": "the ground state's order (spins opposed in all of the Co–Co pairs at 2.63 Å, none at 2.98 Å and all at 3.99 Å)", "energy_meV_per_magnetic_atom": -43}, {"order": "spins opposed in all of the Co–Co pairs at 2.63 Å, none at 2.98 Å and none at 3.99 Å", "energy_meV_per_magnetic_atom": -29}, {"order": "spins opposed in none of the Co–Co pairs at 2.63 Å, none at 2.98 Å and all at 3.99 Å", "energy_meV_per_magnetic_atom": -20}, {"order": "spins opposed in all of the Co–Co pairs at 2.63 Å, all at 2.98 Å and half at 3.99 Å", "energy_meV_per_magnetic_atom": -13.1}, {"order": "parallel spins (0.5 μB on Co)", "energy_meV_per_magnetic_atom": 0}]}, "structure": {"cell": {"a": 2.975, "b": 9.523, "c": 4.054}, "sites": [["Nb", "4c", 0, 0.1424, 0.25], ["Co", "4c", 0, 0.4124, 0.25]], "relaxed_in": "r²SCAN", "starting_structure": "a calculated one from the Alexandria database"}, "ground_state": {"method": "r²SCAN", "program": "dft", "energy_above_hull_meV_per_atom": 69}, "notes_on_the_results": {"notes": ["By their coarse meshes of k-points, the list's energies can be several meV off.", "The crystal lies 69 meV per atom above another structure of this formula, one built by analogy with a form of NbRh, in space group Pm-3m.", "Spins are opposed in all of the Co–Co pairs at 2.63 Å and in none at 2.98 Å. The spins form alternating (001) layers, 2.0 Å apart.", "This is the lowest state found from 17 collinear starts. The list's distances and energies, per Co, are from rougher runs with fewer k-points, on one structure close to the final one. With the two compared states relaxed and with the full k-points, this state lies 30 meV per Co below the state without moments. The list leaves out further states, from +4.0 up."]}}